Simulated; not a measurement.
{"formula": "Sc2ZrIr", "space_group": "Pnma", "property": "orbital make-up of the electronic states", "method": {"name": "r²SCAN, with Löwdin's projections of the states", "program": "our DFT code", "known_error": "In our tests on 61 crystals, our DFT code and VASP agreed within 0.05 eV on a centre and 1 point on a share nine times in ten, but another choice of orbitals often changes a share by 10 to 60% of itself, and typically moves a centre by 0.1 eV, or by 0.3 for an early metal's d and 0.7 for a metal's p."}, "notes": ["Our DFT code projects the states on free atoms' orbitals, made orthogonal by Löwdin's method, and our own script averages over energy, so counts and shares are approximate.", "A shell's centre is the mean energy of the middle 80% of its filled states, over all its element's atoms, and its marks are the means around their 10% and 90% points. Its count includes its share of the bonds, so a formally empty shell has one too.", "Energies are from the Fermi level, and states are counted down to −12 eV, or −17 for Sc 3d and Zr 4d. A shell may have gaps between its marks, so its centre is a mean and needn't be a level. Weight in a distant band can pull a mark far out, and the centre too.", "Densities of states are of both spins, and are converged to about 5%, except beside narrow peaks and in dips. Those at the Fermi level are averaged over about 0.1 eV, so beside a steep edge they take in its tail.", "The rest of the states lies in shells that aren't named, such as most elements' outer s, or in no orbital, as between the atoms. Most metals' empty p shells aren't projected on, so their neighbours' counts and shares take in part of that weight.", "The d shell of Sc is wide enough to take in part of the neighbours' states, so its weight in the filled states and at the Fermi level can be too high.", "These states are calculated without spin–orbit coupling, which would split Ir 5d."], "structure": {"cell": {"a": 6.649, "b": 8.769, "c": 5.944}, "sites": [["Sc", "8d", 0.1785, 0.059, 0.1767], ["Zr", "4c", 0.0275, 0.25, 0.6134], ["Ir", "4c", 0.3888, 0.25, 0.4633]], "relaxed_in": "r²SCAN", "starting_structure": "a calculated one from the Alexandria database"}, "values": {"filled_shells": {"Sc 3d": {"electrons_per_atom": 1.8, "centre_eV": -1.78, "lower_mark_eV": -3.8, "upper_mark_eV": -0.2}, "Zr 4d": {"electrons_per_atom": 3.1, "centre_eV": -1.9, "lower_mark_eV": -4.0, "upper_mark_eV": -0.2}, "Ir 5d": {"electrons_per_atom": 8.0, "centre_eV": -3.3, "lower_mark_eV": -3.9, "upper_mark_eV": -2.3}}, "states_at_the_fermi_level_per_eV_per_atom": 1.05, "mean_states_per_eV_per_atom_in_ranges_from_the_fermi_level": {"−1.5 to 0 eV": 0.77, "−0.3 to 0 eV": 0.98, "0 to 0.3 eV": 1.11, "0 to 1.5 eV": 1.24}, "shares_at_the_fermi_level_percent": {"Sc 3d": 44, "Zr 4d": 32, "Ir 5d": 6, "the rest": 17}, "states_at_the_fermi_level_per_eV_per_atom_of_its_element": {"Sc 3d": 0.93, "Zr 4d": 1.35, "Ir 5d": 0.27}}, "ground_state": {"method": "r²SCAN", "program": "our DFT code", "energy_above_hull_meV_per_atom": 78, "magnetic_order": "none"}, "notes_on_the_results": {"notes": ["Within 1.5 eV of the Fermi level the density of states, per eV and atom and averaged over about 0.1 eV, is highest (1.71) at +1.15 eV. Within 1.5 eV of the Fermi level it is lowest (0.37) at −1.35 eV."]}, "run_times": {"this_property": ["Our DFT code, r²SCAN single point with density of states (16 atoms, 144 k-points, 880-point k-mesh for the density of states): 2.0 min on 16 vCPUs (Intel Xeon)."]}}